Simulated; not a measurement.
{"formula": "YMg11", "space_group": "I4_1/amd", "property": "optical response and colour of a metal", "method": {"name": "r²SCAN", "program": "dft", "known_error": "In our tests on 21 metals, its reflectance near 633 nm missed the measured one by 4 percentage points in the median, but by 19 to 28 in copper, TiN and AuAl₂, and in an earlier test by 38 in VN."}, "notes": ["The spectrum is that of independent particles, without local fields or spin–orbit coupling. The free electrons' damping isn't calculated, but taken as 0.1 eV. The transitions between bands are smeared by 0.1 eV, and their lifetimes, which would smooth peaks and dips, are left out.", "A reflectance is a flat surface's at normal incidence, and the colour is that of its mirror reflection in daylight. They and ε are means over polarisations. The film is free-standing and has that mean ε, and the sunlight is AM1.5G. The sphere is far smaller than the wavelength, and a value for a range is a mean over photon energy.", "The lowest plasmon is taken as the first energy at which ε₁ rises through zero with an ε₂ under 2, or under 5 if that zero is sharp. The strongest peak of energy loss can lie far higher. Over 8 eV ε₁ often grazes zero, so the plasmon can be many eV wide, and another zero could have counted. Its energy hasn't been tested against measurement."], "structure": {"origin_choice": 2, "cell": {"a": 12.13, "c": 7.776}, "sites": [["Y", "4a", 0, 0.75, 0.125], ["Mg", "4b", 0, 0.25, 0.375], ["Mg", "8d", 0, 0, 0.5], ["Mg", "32i", 0.1216, 0.0469, 0.1753]], "relaxed_in": "r²SCAN", "starting_structure": "a calculated one from the Alexandria database"}, "values": {"unscreened_plasma_energy_of_free_electrons_eV": 3.33, "least_unscreened_plasma_energy_over_polarisations_eV": 3.24, "polarisation_of_plasmon_and_onset": "none, as they are those of the mean ε", "lowest_plasmon_eV": 10.76, "interband_onset_eV": null, "reflectance_percent": {"450 nm": 81, "550 nm": 81, "633 nm": 81, "650 nm": 81}, "permittivity_at_633_nm": {"ε1": -26, "ε2": 20}, "interband_ε2": {"0.5 eV": 123, "0.75 eV": 87, "1 eV": 84, "1.25 eV": 62, "1.5 eV": 42, "2 eV": 19, "3 eV": 5.7, "5 eV": 0.89}, "plasmonic_quality_−ε1/ε2_at_633_nm": 1.3, "colour_CIELAB": {"L*": 92, "a*": 0, "b*": 0, "C*": 0}, "sunlight_absorbed_by_an_opaque_piece_percent": 21, "daylight_through_a_10_nm_film_percent": 19, "width_of_hyperbolic_range_eV": 0.0, "absorption_of_a_small_sphere_in_water_um2_per_um3": {"400 to 700 nm": 8.8, "700 to 1350 nm": 2.1}, "mean_interband_ε2_from_800_to_2500_nm": 77}, "ground_state": {"method": "r²SCAN", "program": "dft", "energy_above_hull_meV_per_atom": 52, "magnetic_order": "none"}, "notes_on_the_results": {"notes": ["The free electrons' plasma energy is 3.33 eV (3.2 across c and 3.5 along c). With the transitions between bands, the lowest plasmon lies at 10.76 eV, where the mean ε₁ rises through zero and ε₂, with the free electrons' part, is 0.07.", "The mean ε₂ of the transitions between bands is already over 1 at 0.3 eV, the lowest energy that is looked at, so no onset is given. A clear window, in which it stays under 1 just above the plasmon, is looked for only where the plasmon lies under 5 eV.", "The absorption of a small sphere of it in water has no strong, clear peak between 0.5 and 5 eV, but rises to 330 μm² per μm³ by 5 eV. The sphere's plasmon needs ε₁ near −3.5 and a small ε₂.", "From 0.68 eV to 0.87 eV, ε₁ is negative for one polarisation and positive for another. But to count as hyperbolic it has to be larger in size than ε₂ in both, and no such range is 0.05 eV wide. Within that stretch it comes nearest at 0.76 eV, where ε is −13 + 88i across c and 3.8 + 90i along c."]}, "run_times": {"this_property": ["r²SCAN single point with independent-particle optics (24 atoms, 108 k-points, 54-point k-mesh for the optics, 293 bands, k·p interpolation between the k-points): 95 s on 16 vCPUs (Intel Xeon)."]}}